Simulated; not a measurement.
{"property": "binding of a point defect to a dislocation", "host": "InP", "host_structure": "zinc-blende", "dislocation": "90° Shockley partial", "burgers_vector": "1/6⟨112⟩, 2.41 Å long", "line": "⟨110⟩", "glide_plane": "{111}", "core": "In core", "form": "glide set, with the double-period reconstruction", "defect": "P vacancy", "series": ["Substitutes for P, and its vacancy, at the 90° Shockley partial (In core; double period) in InP, by defect", "P vacancy at the dislocations of InP, by dislocation"], "definition": "The defect's energy in the perfect crystal less that at its best place found at the core, each over the same cell without it, so that a positive value means attraction. The defect is defined by the atoms added and removed, and may take any shape. The main value has the Fermi level 64% of the way up each method's own gap, which is about as near to the middle as the clean cores stay neutral in HSE06, and on each side the charge that HSE06 makes stable there, among those found. The cores' own bands keep their filling.", "cell": "A periodic cell of 576 atoms, 16.7 Å long along the line, has two straight dislocations of opposite sign, joined by a ribbon of intrinsic stacking fault. Each lies 20 Å from the nearest other, and the cell was strained to cancel its mean stress, except along the line. The two cores are chemically unlike, and can carry opposite charges, which shifts each one's electrostatic potential. One dislocation takes the defect.", "method": "Plane-wave PAW DFT in our DFT code, at 0 K, with no vibrations or spin–orbit coupling. Every run has a cutoff of 330 eV (the middle of its fade, and below the program's default for many elements) and Gaussian smearing of 0.01 eV. r²SCAN relaxed the structures, at its own lattice. The values in HSE06 and a dielectric-dependent r²SCAN hybrid (10.3% exact exchange, which is 1/ε∞ in r²SCAN) are single points on those. Each supercell's energy follows our DFT code's search for lower electronic states, magnetic ones included. The reference is a perfect supercell of 576 atoms with the same length along the line. Forces are under 0.02 eV/Å, at the k-point (¼, ¼, ¼). Charged cells have Kumagai and Oba's correction, with r²SCAN's static permittivity (a mean of 12.7), and the two cells are aligned by the potential at the atoms farthest from the cores. A charge counts only where our own test finds its carriers bound to the defect, and not spread through the cell or along a core. A carrier that only a hybrid's own relaxation would trap is missed.", "search": "At the core the learned potential PET-MAD made 66 relaxations, from unlike sites and from random leaps. At each charge of the main search another learned potential relaxed 46 starts. In 172 more in all, a neighbour had filled the vacancy. DFT relaxed 24 structures: the lowest of those and some sites picked for their strain or bonding, and at other charges its own lowest and some with a bond opened. The perfect crystal was searched likewise, with 29 in DFT.", "known_errors": "This kind of calculation missed its small check against measurements. In Si, r²SCAN binds neutral O 44% and neutral B 90% more strongly than measured, and neutral Au 53% more weakly, though measurements average over sites. A weaker check of sites, mostly against images of nitride alloys, passed with 9 of 10: in eight cases in GaN, AlN and diamond (four from one experiment) r²SCAN puts the solute on the observed side of the core, as its size alone would, and in GaN it picks the dislocation that gathers more Al, but not the one that gathers more Mg. Binding energies in other hosts, and the charge levels, are unchecked. In 15 repeats, a cell with 1.8 times the atoms changed r²SCAN's binding by 0.025 eV (3%) on average, and by up to 0.08 eV (20%) for a charged dopant in GaAs. In 5, a longer line changed it by 0.016 eV (1%) on average. In 29 random cases, two searches from different seeds, one twice as wide and neither with exchanges of atoms, gave main values within 0.05 eV in 25. For a vacancy and an interstitial in SiC they differed by 0.6 and 0.7 eV (19 and 66%). In 6 cases the energy at some charge differed by over 0.1 eV, so the other charges and the levels are less sure. On 67 bindings in 14 semiconductors, r²SCAN in VASP differed by 0.024 eV (2%) on average, and at most by 0.18 eV (43%), for Cu in InP. That leaves out five in which VASP ended in another spin state, and those in which it gave no value. In 58 tests of r²SCAN, PBEsol and RPBE on small cells, these settings gave forces within 0.5% of those at 600 eV with the default cores.", "doubts": ["A charged defect's binding here includes the electrostatic potential of a charged line, which depends on the distance to the other core, and in a real crystal on its screening."], "charge": {"at_the_core": 1, "in_the_perfect_crystal": 1}, "binding_energy_eV": {"r²SCAN": 1.49, "HSE06": 1.54, "dielectric-dependent r²SCAN hybrid": 1.55}, "agreement": "All find attraction. They span 0.06 eV, or 4% of their mean size.", "by_charge": {"+3": {"r²SCAN at the core": "2 In at 1.91–2.18 Å from the defect's middle, 0.0 μB, but not stable while the clean core is neutral, so the core itself may hold these carriers", "r²SCAN in the perfect crystal": "4 In at 3.13–3.14 Å from the defect's middle, 0.0 μB, and metastable, as freeing carriers to a band gains 0.08 eV"}, "+2": {"r²SCAN at the core": "2 In at 1.94–2.18 Å from the defect's middle, 1.0 μB, but not stable while the clean core is neutral, so the core itself may hold these carriers", "r²SCAN in the perfect crystal": "4 In at 2.68–2.86 Å from the defect's middle, 1.0 μB, and metastable, as freeing carriers to a band gains 0.20 eV"}, "+1": {"r²SCAN at the core": "2 In at 1.99–2.18 Å from the defect's middle, 0.0 μB", "r²SCAN in the perfect crystal": "3 In at 2.16–2.86 Å from the defect's middle, 0.0 μB", "binding_eV": {"r²SCAN": 1.49, "HSE06": 1.54}}, "0": {"r²SCAN at the core": "3 In at 1.87–2.48 Å from the defect's middle, 1.0 μB", "r²SCAN in the perfect crystal": "4 In at 2.28–2.29 Å from the defect's middle, 1.0 μB", "binding_eV": {"r²SCAN": 1.36, "HSE06": 1.44}}, "−1": {"r²SCAN at the core": "3 In at 1.73–2.40 Å from the defect's middle, 0.0 μB, but not stable while the clean core is neutral, so the core itself may hold these carriers", "r²SCAN in the perfect crystal": "4 In at 2.20–2.21 Å from the defect's middle, 0.0 μB"}, "−2": {"r²SCAN at the core": "not calculated", "r²SCAN in the perfect crystal": "4 In at 2.11 Å from the defect's middle, 1.0 μB, and metastable, as freeing carriers to a band gains 0.55 eV"}, "−3": {"r²SCAN at the core": "changes the other dislocation's bonds, probably by passing carriers to it", "r²SCAN in the perfect crystal": "4 In at 2.02–2.03 Å from the defect's middle, 0.0 μB, and metastable, as freeing carriers to a band gains 1.07 eV"}}, "charge_levels": {"about": "Transitions between the charges that count, in eV above the perfect crystal's valence edge, so with no shallow, hydrogen-like ones. HSE06 has only the charges that r²SCAN makes stable, or nearly so, in or near its gap, at the core or in the crystal. The core's are given only within the window in which the clean core stays neutral, as judged by the clean array's bands and by opening a bond to trap two carriers.", "r²SCAN": {"crystal's_gap": 1.03, "in_the_perfect_crystal": {"+1/−1": 0.76}, "window": [0.54, 1.03], "at_the_core": {"+1/0": 0.97}, "binding_eV_with_the_Fermi_level_at_the_window's_ends": [1.49, 1.0]}, "HSE06": {"crystal's_gap": 1.36, "in_the_perfect_crystal": {"+3/+1": 0.28, "+1/−1": 1.07}, "window": [0.82, 1.35], "at_the_core": {"+1/0": 1.3}, "binding_eV_with_the_Fermi_level_at_the_window's_ends": [1.54, 1.01]}}, "by_place": {"about": "r²SCAN's binding at each unlike place that it relaxed, with the charge +1 there and in the perfect crystal.", "columns": ["x from the core's middle (Å)", "y", "the clean site's volume (% over the crystal's)", "nearest atoms", "binding (eV)"], "rows": [[0.6, 0.0, 0.6, "2 In at 1.99–2.18 Å from the defect's middle", 1.49], [-1.2, 0.0, 0.9, "2 In at 2.02–2.20 Å from the defect's middle", 1.4], [-4.7, 0.0, -2.9, "3 In at 2.08–2.55 Å from the defect's middle", 1.26], [-11.2, -10.3, 0.1, "4 In at 2.41–2.52 Å from the defect's middle", -0.06, "between the dislocations"]]}, "structures_in_r²SCAN": {"about": "Of the main states. Atoms are given in Å from the middle of the defect, with z along the line, and at the core y normal to {111}. The crystal's nearest neighbours are 2.56 Å apart.", "clean_core": {"period_ang": 8.35, "in_8.35_ang_of_line": {"rings_of_3_4_5_or_7_atoms": {"5": 4, "7": 8}, "atoms_without_their_four_usual_neighbours": {"In bonded to 1 In and 3 P": 4}}, "shortest_and_longest_bonds_ang": {"In–P": [2.5, 2.69], "In–In": [2.79, 2.79]}, "least_and_greatest_bond_angle_deg": [94, 139]}, "at_the_core": {"ang_from_the_core's_middle": 0.6, "side": "level with its middle", "clean_site's_Voronoi_volume_percent_over_the_crystal's": 0.6, "clean_site's_neighbours": {"In": 4}, "electron's_potential_energy_at_the_clean_site_over_the_far_atoms'_eV": 0.45, "nearest_atoms": "2 In at 1.99–2.18 Å from the defect's middle", "ang_off_its_site": 0.01, "host_atoms_that_moved_over_0.3_bonds": 0, "moment_added_to_the_cell_muB": 0.0, "charge_correction_eV": 0.06, "atoms": ["In -0.93 0.83 1.54", "In 1.90 0.92 0.53", "In -0.89 -2.78 0.33", "In -0.25 1.27 -3.06", "P 3.33 0.07 -1.53", "P 0.37 -3.19 -1.85", "In -3.66 0.91 0.43", "P -0.89 3.43 -1.85", "P 0.41 -3.28 2.45", "P 3.29 0.08 2.54", "P -0.86 3.36 2.30", "In 2.94 -2.45 -1.74", "P 2.59 3.42 0.30", "P -1.61 0.01 4.03", "In 2.41 1.04 -3.69", "In 2.95 -2.45 2.45"]}, "in_the_perfect_crystal": {"nearest_atoms": "3 In at 2.16–2.86 Å from the defect's middle", "ang_off_its_site": 0.0, "host_atoms_that_moved_over_0.3_bonds": 0, "moment_added_to_the_cell_muB": 0.0, "charge_correction_eV": 0.06, "atoms": ["In -1.04 0.57 -1.80", "In -0.08 -2.16 -0.14", "In 2.70 0.94 -0.03", "In -1.38 0.94 2.35", "P -1.16 3.21 -2.01", "P 1.13 -3.27 1.94", "P -3.56 -0.02 -2.06", "P -2.38 -3.35 -0.02", "P 0.00 -0.02 -4.11", "P 1.17 -3.35 -2.08", "P 3.61 -0.01 2.11", "P 2.40 3.43 0.00", "P -1.20 3.43 2.08", "P 0.02 -0.01 4.20", "P 3.63 -0.02 -2.14", "P -3.67 -0.03 2.08"]}}, "run_times": ["r²SCAN relaxation of the host alone in the dipole's cell, with a search for lower electronic states, in our DFT code (576 atoms): 53 s on one H100.", "a search of a defect's sites and shapes, with the learned potential PET-MAD, 2 runs (576 atoms): 226 to 307 s each on 16 vCPUs (AMD EPYC, Intel Xeon).", "r²SCAN relaxation of the defect in the dipole's cell, with a search for lower electronic states, in our DFT code, 24 runs (575 atoms): 51 to 193 s each on one H100.", "relaxations with a learned potential, and not DFT, 23 runs (575 atoms): 4 to 15 s each on one shared H100.", "HSE06 single point of the defect in the dipole's cell, with a search for lower electronic states, in our DFT code, 5 runs (575 atoms): 121 to 127 s each on one H100.", "HSE06 single point of the host alone in the dipole's cell, with a search for lower electronic states, in our DFT code (576 atoms): 114 s on one H100.", "r²SCAN relaxation of carriers that the clean core traps, in the dipole's cell, with a search for lower electronic states, in our DFT code (576 atoms): 54 s on one H100.", "HSE06 single point of carriers that the clean core traps, in the dipole's cell, with a search for lower electronic states, in our DFT code (576 atoms): 113 s on one H200.", "r²SCAN relaxation of carriers that the clean core traps, in the dipole's cell, with a search for lower electronic states, in our DFT code (576 atoms): 85 s on one H200.", "dielectric-dependent r²SCAN hybrid single point of the defect in the dipole's cell, with a search for lower electronic states, in our DFT code (575 atoms): 157 s on one H100.", "dielectric-dependent r²SCAN hybrid single point of the host alone in the dipole's cell, with a search for lower electronic states, in our DFT code (576 atoms): 139 s on one H200.", "r²SCAN relaxation of the host alone in the perfect supercell, with a search for lower electronic states, in our DFT code (576 atoms): 46 s on one H100.", "r²SCAN relaxation of the defect in the perfect supercell, with a search for lower electronic states, in our DFT code, 29 runs (575 atoms): 47 to 193 s each on one H100.", "HSE06 single point of the defect in the perfect supercell, with a search for lower electronic states, in our DFT code, 4 runs (575 atoms): 118 to 126 s each on one H100.", "HSE06 single point of the host alone in the perfect supercell, with a search for lower electronic states, in our DFT code (576 atoms): 111 s on one H200.", "dielectric-dependent r²SCAN hybrid single point of the defect in the perfect supercell, with a search for lower electronic states, in our DFT code (575 atoms): 163 s on one H100.", "dielectric-dependent r²SCAN hybrid single point of the host alone in the perfect supercell, with a search for lower electronic states, in our DFT code (576 atoms): 148 s on one H200."]}